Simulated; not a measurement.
{"material": "amorphous SiO₂/largely crystalline HfO₂ with an oxide layer of 75% Sr and 25% Zr", "family": "dipole layers between amorphous silica and largely crystalline hafnia", "design": {"dopant": "Sr", "codopant": "Zr", "share": 25}, "added_cations_1e14_per_cm2": {"Sr": 5.44, "Zr": 1.81}, "method": "Learned potentials made this structure. NEP89 quenched the two films, and PET-MAD relaxed them, and then, with every mass set to 25 u, melted the middle of the stack at 5000 K, held it at 3200 K for 4.5 ps, cooled it to 1400 K in 9 ps and then to 100 K, and relaxed it. r²SCAN at 500 eV (PAW, Γ point, dipole correction) then relaxed it for up to 12 steps, towards 0.12 eV/Å. Atoms tagged 0 stayed where the potentials put them, and those tagged 2 moved as one body. The undoped stacks' and crystalline oxides' values were calculated beforehand in the DFT code, with the same PAW files. A threshold shift is the vacuum step of a blank, which is the same stack with a layer of HfO₂, less this stack's.", "check_against_measurements": "This method missed its check: for six elements, differences between mean shifts were 0.32 V off, where 0.25 was allowed and predicting no change gives 0.44. That supports a large change's direction, and not its size. The other quantities are unchecked. Measured with Sr alone, in other stacks: the most negative of five caps of unknown dose (Kirsch et al., Applied Physics Letters, 2008), whose shifts were 0.25 to 0.6 V in size (Sivasubramani et al., VLSI Symposium 2007). No measured shift was compared for Zr.", "limits": "There is no silicon channel, gate metal or fixed charge, and the layer was put at the interface by hand. The potentials have no explicit long-range electrostatics. PET-MAD's energies favour large dipoles more than r²SCAN's do, so it probably exaggerates differences between layers. The slab's free faces can set its gap. The melt's height is fixed by an assumed volume for each oxide, which the added thickness mostly repeats.", "note": "This is one small glass. Its step scatters from glass to glass by 0.6 to 1.2 V, depending on the layer, so only the mean of many is a prediction. A state's shares are as the DFT code divides it among the atoms, and another division would give other shares.", "zero_of_the_shifts": "The blank only adds HfO₂ to HfO₂, which should shift nothing, yet its vacuum step lies 0.26 ± 0.05 V from that of the stack with no layer, for an unknown cause. So the zero of these shifts is unsure by about that much, and those from the blank were mostly more negative than the measured ones.", "threshold_shift_of_all_cells_V": {"mean": -1.057, "standard_error": 0.075, "cells": 128, "mean_from_the_stack_with_no_layer": -0.793}, "r2SCAN": {"vacuum_step_hafnia_less_silica_eV": -0.483, "slab_gap_eV": 4.096, "highest_filled_state_shares": {"O": 0.93, "Si": 0.0, "Hf": 0.03, "Sr": 0.03, "Zr": 0.0}, "lowest_empty_state_shares": {"O": 0.57, "Si": 0.09, "Hf": 0.24, "Sr": 0.06, "Zr": 0.04}, "threshold_shift_V": -1.135, "largest_force_left_eV_per_angstrom": 0.475, "dopants": {"Sr": {"effective_coordination_number": 5.46, "oxygen_bond_angstrom": 2.547, "share_of_its_oxygens_on_Si": 0.26, "share_of_its_oxygens_on_Hf": 0.85}, "Zr": {"effective_coordination_number": 4.77, "oxygen_bond_angstrom": 2.042, "share_of_its_oxygens_on_Si": 0.44, "share_of_its_oxygens_on_Hf": 0.56}}, "Si_O_Si_bridges": 42, "oxygens_on_one_Si": 12, "O_O_bonds": 0}, "structure_from_the_learned_potentials": {"cell_angstrom": [10.5, 10.5, 29.0], "elements": "O O O O Si O Si O O O O O Si O O Si Si Si O Si Si O O O Si O Si O O Si O O O Si O O O O O Si Si O O Si O O O O O Si Si O O O O O O Si Si O Si O O O Si Si O O Si O O Si O O Hf Hf O O O O O O O O O Hf Hf O Hf O Hf Hf Hf Hf O O Hf O Hf O O O O O O O O Hf Hf O Hf Hf Hf O O O Hf O O O O O O Hf O Hf O O O O O O Hf Hf O O O Hf O O O O Hf Hf O O Sr Zr O Sr O Zr Sr O O O Sr O O O Sr Sr", "tags": "101100001101111010111001000011101101111100010001011101000000111001010010112112121122211212111222212212111212222211222221211211111212212111122212111111111111111111", "positions_angstrom": [[4.108, 7.8, 10.488], [8.443, 6.073, 7.76], [3.504, 5.661, 14.651], [5.181, 9.818, 11.852], [9.724, 2.888, 8.241], [2.887, 0.908, 7.946], [4.263, 3.494, 6.914], [10.034, 6.24, 5.75], [0.747, 9.041, 10.13], [3.181, 3.626, 12.358], [4.219, 4.968, 6.247], [10.182, 6.412, 10.114], [3.392, 1.864, 9.238], [5.095, 5.461, 9.96], [8.565, 1.988, 17.627], [7.697, 0.242, 5.771], [1.81, 2.978, 11.763], [8.454, 5.959, 6.127], [7.1, 1.081, 11.212], [0.995, 5.795, 10.882], [3.765, 7.27, 14.654], [3.634, 6.554, 8.108], [2.22, 6.694, 5.944], [1.008, 1.979, 12.686], [1.938, 1.7, 6.859], [7.77, 4.581, 5.537], [6.352, 8.117, 6.031], [4.83, 7.526, 5.886], [6.695, 3.317, 9.94], [5.808, 0.239, 10.648], [6.125, 4.601, 12.227], [3.028, 2.708, 6.158], [8.906, 8.848, 8.978], [9.048, 5.634, 9.217], [8.655, 2.882, 7.054], [9.033, 2.057, 9.523], [4.289, 7.787, 13.173], [1.168, 7.009, 12.044], [2.247, 2.256, 10.311], [7.867, 2.429, 10.63], [7.491, 9.409, 8.414], [9.236, 10.458, 5.328], [0.541, 7.594, 7.845], [1.054, 8.69, 11.696], [6.641, 9.567, 5.299], [3.904, 3.24, 8.506], [10.012, 4.357, 8.876], [6.496, 9.737, 9.617], [6.643, 8.289, 7.613], [3.831, 6.412, 9.681], [6.38, 4.771, 10.624], [2.531, 9.309, 11.952], [7.672, 0.173, 7.405], [8.107, 8.963, 17.343], [0.144, 10.117, 7.612], [0.609, 8.67, 5.444], [5.844, 3.1, 6.743], [0.024, 8.908, 8.693], [0.727, 7.261, 6.244], [7.322, 1.73, 5.219], [8.905, 7.667, 16.826], [0.821, 4.326, 11.483], [2.4, 5.83, 10.122], [1.306, 0.767, 5.687], [0.179, 10.134, 5.982], [4.01, 8.673, 11.844], [0.671, 2.4, 7.66], [7.766, 5.577, 10.232], [3.73, 6.478, 6.511], [7.495, 7.1, 5.485], [4.63, 1.103, 9.98], [7.357, 3.101, 6.125], [6.37, 4.333, 17.95], [5.057, 2.043, 20.119], [7.452, 7.185, 23.353], [1.063, 3.909, 19.603], [8.783, 0.301, 15.212], [8.6, 1.935, 23.781], [9.813, 6.979, 17.961], [8.926, 3.687, 21.968], [4.662, 1.992, 17.6], [10.269, 8.948, 20.117], [3.349, 5.432, 23.778], [0.952, 3.682, 21.775], [0.913, 8.935, 23.734], [0.728, 0.22, 19.579], [4.238, 1.248, 15.818], [8.601, 8.933, 23.781], [4.621, 3.66, 18.921], [6.2, 3.687, 21.768], [2.233, 4.756, 16.288], [0.075, 7.038, 14.053], [0.58, 7.1, 19.539], [7.452, 3.685, 23.354], [3.355, 8.939, 23.777], [6.159, 8.937, 23.722], [4.791, 8.937, 22.248], [10.366, 2.023, 20.043], [10.043, 8.936, 22.259], [3.354, 1.936, 23.777], [6.624, 0.147, 18.76], [3.671, 3.685, 21.96], [4.006, 9.924, 17.3], [4.689, 5.353, 20.135], [5.596, 7.15, 18.246], [3.676, 7.186, 21.968], [8.954, 6.146, 13.449], [4.791, 1.937, 22.247], [7.455, 0.184, 23.354], [0.91, 1.937, 23.736], [10.043, 1.936, 22.26], [2.205, 3.684, 23.358], [4.591, 0.272, 19.06], [0.605, 10.319, 17.604], [8.924, 7.188, 21.963], [6.155, 5.436, 23.725], [2.205, 7.185, 23.359], [6.202, 7.184, 21.766], [0.954, 7.188, 21.774], [3.053, 3.205, 15.483], [3.675, 0.188, 21.961], [8.975, 3.375, 14.807], [6.007, 0.192, 15.726], [2.209, 0.185, 23.36], [2.08, 5.748, 19.639], [3.902, 7.0, 19.267], [5.07, 7.496, 15.567], [0.753, 3.972, 17.516], [2.744, 3.16, 19.136], [0.907, 5.44, 23.726], [2.393, 0.45, 15.56], [8.597, 5.438, 23.778], [4.788, 5.435, 22.25], [2.208, 9.365, 16.784], [6.159, 1.938, 23.721], [2.168, 7.946, 18.418], [10.083, 5.379, 20.11], [5.819, 5.851, 16.718], [4.639, 8.843, 20.062], [8.928, 0.185, 21.968], [0.953, 0.184, 21.779], [6.202, 0.185, 21.768], [7.661, 0.423, 16.846], [10.039, 5.439, 22.253], [2.401, 8.008, 15.174], [6.267, 4.762, 14.876], [6.877, 8.766, 14.595], [7.945, 4.408, 13.595], [7.756, 6.574, 16.393], [9.472, 0.968, 13.006], [3.83, 5.346, 17.471], [4.517, 3.933, 13.774], [8.822, 4.349, 17.068], [0.811, 5.617, 15.157], [5.029, 2.142, 14.177], [8.46, 3.091, 11.975], [7.584, 2.119, 19.869], [9.729, 8.067, 15.491], [10.475, 9.031, 12.82], [2.599, 0.324, 19.466], [7.154, 8.399, 19.616], [0.254, 1.72, 15.995]]}, "structure_after_r2SCAN": {"cell_angstrom": [10.5, 10.5, 29.0], "elements": "O O O O Si O Si O O O O O Si O O Si Si Si O Si Si O O O Si O Si O O Si O O O Si O O O O O Si Si O O Si O O O O O Si Si O O O O O O Si Si O Si O O O Si Si O O Si O O Si O O Hf Hf O O O O O O O O O Hf Hf O Hf O Hf Hf Hf Hf O O Hf O Hf O O O O O O O O Hf Hf O Hf Hf Hf O O O Hf O O O O O O Hf O Hf O O O O O O Hf Hf O O O Hf O O O O Hf Hf O O Sr Zr O Sr O Zr Sr O O O Sr O O O Sr Sr", "tags": "101100001101111010111001000011101101111100010001011101000000111001010010112112121122211212111222212212111212222211222221211211111212212111122212111111111111111111", "positions_angstrom": [[4.011, 7.892, 10.443], [8.443, 6.073, 7.76], [4.191, 5.696, 14.498], [5.103, 9.943, 11.791], [9.724, 2.888, 8.241], [2.887, 0.908, 7.946], [4.263, 3.494, 6.914], [10.034, 6.24, 5.75], [0.874, 9.074, 10.038], [3.549, 3.64, 12.296], [4.219, 4.968, 6.247], [10.333, 6.395, 10.071], [3.414, 1.864, 9.221], [5.235, 5.61, 9.937], [9.733, 1.989, 17.46], [7.697, 0.242, 5.771], [2.117, 3.055, 11.819], [8.454, 5.959, 6.127], [7.063, 1.184, 11.123], [1.146, 5.798, 10.834], [4.65, 7.271, 14.579], [3.634, 6.554, 8.108], [2.22, 6.694, 5.944], [1.425, 2.086, 12.868], [1.938, 1.7, 6.859], [7.77, 4.581, 5.537], [6.352, 8.117, 6.031], [4.83, 7.526, 5.886], [6.821, 3.455, 9.822], [5.818, 0.276, 10.608], [6.377, 4.709, 12.154], [3.028, 2.708, 6.158], [8.912, 8.827, 8.973], [9.13, 5.683, 9.198], [8.655, 2.882, 7.054], [9.05, 1.987, 9.443], [4.408, 7.808, 13.047], [1.359, 7.085, 11.915], [2.336, 2.281, 10.353], [7.901, 2.455, 10.526], [7.491, 9.409, 8.414], [9.236, 10.458, 5.328], [0.541, 7.594, 7.845], [1.051, 8.773, 11.63], [6.641, 9.567, 5.299], [3.904, 3.24, 8.506], [10.012, 4.357, 8.876], [6.544, 9.715, 9.656], [6.643, 8.289, 7.613], [3.906, 6.462, 9.671], [6.522, 4.888, 10.56], [2.51, 9.379, 12.027], [7.672, 0.173, 7.405], [9.412, 8.942, 17.141], [0.144, 10.117, 7.612], [0.609, 8.67, 5.444], [5.844, 3.1, 6.743], [0.024, 8.908, 8.693], [0.727, 7.261, 6.244], [7.322, 1.73, 5.219], [10.136, 7.614, 16.614], [1.06, 4.401, 11.631], [2.545, 5.716, 10.092], [1.306, 0.767, 5.687], [0.179, 10.134, 5.982], [4.004, 8.752, 11.834], [0.671, 2.4, 7.66], [7.894, 5.728, 10.243], [3.73, 6.478, 6.511], [7.495, 7.1, 5.485], [4.702, 1.121, 9.837], [7.357, 3.101, 6.125], [7.549, 4.411, 17.683], [6.308, 2.115, 19.848], [8.769, 7.27, 23.105], [2.272, 3.947, 19.391], [10.235, 0.275, 15.123], [9.916, 2.021, 23.533], [11.182, 7.0, 17.654], [10.243, 3.772, 21.72], [5.973, 2.037, 17.296], [11.524, 9.038, 19.862], [4.666, 5.517, 23.53], [2.269, 3.768, 21.527], [2.23, 9.02, 23.485], [1.985, 0.292, 19.309], [5.672, 1.119, 15.577], [9.918, 9.019, 23.533], [5.821, 3.714, 18.615], [7.517, 3.773, 21.52], [3.214, 4.818, 16.246], [0.77, 6.534, 13.896], [1.83, 7.162, 19.322], [8.769, 3.771, 23.106], [4.672, 9.024, 23.529], [7.476, 9.022, 23.474], [6.108, 9.023, 22.0], [11.649, 2.088, 19.811], [11.36, 9.021, 22.011], [4.671, 2.021, 23.529], [7.936, 0.146, 18.538], [4.988, 3.771, 21.712], [5.545, 9.934, 17.045], [5.957, 5.393, 19.885], [6.667, 7.277, 17.969], [4.992, 7.271, 21.72], [9.457, 6.07, 13.431], [6.108, 2.023, 21.999], [8.772, 0.27, 23.106], [2.227, 2.022, 23.488], [11.36, 2.022, 22.012], [3.522, 3.769, 23.11], [5.936, 0.318, 18.83], [1.815, 10.416, 17.366], [10.241, 7.274, 21.714], [7.472, 5.522, 23.477], [3.522, 7.271, 23.11], [7.518, 7.269, 21.518], [2.271, 7.274, 21.526], [3.826, 3.245, 15.347], [4.992, 0.274, 21.713], [9.366, 3.27, 14.496], [7.463, 0.202, 15.246], [3.526, 0.27, 23.111], [3.319, 5.788, 19.375], [5.13, 7.085, 19.176], [6.194, 7.386, 15.026], [1.774, 4.043, 17.423], [3.925, 3.197, 18.782], [2.224, 5.525, 23.478], [3.822, 0.366, 15.362], [9.914, 5.524, 23.529], [6.105, 5.52, 22.002], [3.59, 9.524, 16.87], [7.476, 2.024, 23.473], [3.456, 8.073, 18.407], [11.343, 5.464, 19.899], [6.906, 5.918, 16.504], [5.958, 8.938, 19.866], [10.244, 0.271, 21.72], [2.27, 0.27, 21.53], [7.519, 0.27, 21.52], [8.992, 0.396, 16.621], [11.356, 5.524, 22.005], [3.584, 7.955, 15.587], [6.836, 4.74, 14.761], [8.391, 8.503, 14.26], [8.306, 4.388, 13.427], [8.907, 6.571, 16.264], [9.709, 1.254, 13.081], [4.999, 5.307, 17.202], [5.011, 3.9, 13.658], [9.926, 4.221, 16.689], [1.523, 5.249, 15.061], [5.926, 2.225, 13.904], [8.645, 3.12, 11.772], [8.84, 2.159, 19.653], [10.811, 7.916, 15.156], [10.307, 9.129, 12.517], [3.872, 0.216, 18.954], [8.405, 8.387, 19.364], [1.752, 1.589, 15.408]]}, "run_times": ["melt and quench of 2 cells with the learned potential PET-MAD, 64 runs (162 atoms): 3,407 to 6,170 s each on 4 vCPUs (AMD EPYC).", "r²SCAN relaxation, 128 runs (162 atoms): 111 to 1,262 s each on 16 vCPUs (AMD EPYC, Intel Xeon).", "HSE06 single point, 4 runs (162 atoms): 439 to 702 s each on 16 vCPUs (AMD EPYC)."]}